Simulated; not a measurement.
{"formula": "Ba6As2PN", "space_group": "P2_1/c", "property": "effective masses", "method": {"name": "r²SCAN+rVV10 without spin–orbit coupling or phonons, as the bare bands' conductivity masses, averaged over each edge's carriers at 300 K", "program": "The DFT code and BoltzTraP2 26.3.1", "known_error": "In our tests against HSE06 with spin–orbit coupling, r²SCAN's mean masses were 8% off for the electrons of 12 semiconductors and 13% off for the holes of nine, which were mostly too light."}, "notes": ["A carrier's mass is the harmonic mean over directions.", "The distance to the next band is the least at one k-point, among the states within 0.1 eV of the edge."], "caution": "The crystal's structure or ground state is in some doubt; see the notes after the results.", "structure": {"cell": {"a": 7.675, "b": 8.227, "c": 13.433, "beta": 124.48}, "sites": [["Ba", "4e", 0.1498, 0.0526, 0.2667], ["Ba", "4e", 0.2643, 0.6768, 0.0571], ["Ba", "4e", 0.3901, 0.205, 0.0634], ["As", "4e", 0.2749, 0.0733, 0.75], ["P", "2a", 0, 0, 0], ["N", "2d", 0.5, 0, 0.5]], "relaxed_in": "r²SCAN+rVV10", "starting_structure": "a calculated one from the Alexandria database"}, "values": {"electron_mass_mₑ": 0.33, "electron_masses_by_direction_mₑ": {"along b": 0.28, "at 14° from a": 0.32, "at 14° from the normal to the ab plane": 0.44}, "electron_density_of_states_mass_mₑ": 0.31, "effective_density_of_conduction_states_at_300_K_per_cm3": 4.4e+18, "conduction_bottom_at": "Γ", "distance_to_the_next_conduction_band_eV": 0.45, "hole_mass_mₑ": 1.2, "hole_masses_by_direction_mₑ": {"along b": 0.81, "at 4° from a": 1.1, "at 4° from the normal to the ab plane": 3.8}, "hole_density_of_states_mass_mₑ": 1.5, "effective_density_of_valence_states_at_300_K_per_cm3": 4.8e+19, "valence_top_at": "Γ", "distance_to_the_next_valence_band_eV": 0.0}, "ground_state": {"method": "r²SCAN+rVV10", "program": "dft", "energy_above_hull_meV_per_atom": 54, "magnetic_order": "none"}, "notes_on_the_results": {"notes": ["The remaining notes are on the crystal's structure and ground state.", "At its size, the gap in r²SCAN+rVV10 is typically 20 to 40% too narrow, by our tests, and can be under half the real one."]}, "run_times": {"this_property": ["r²SCAN+rVV10 single point with band energies, 6 runs (20 atoms, 36 k-points): from 17 s (bands at 25 k-points) to 66 s (bands at 320 k-points) on 16 vCPUs (AMD EPYC), summing to 3.9 min.", "BoltzTraP2, band interpolation and Boltzmann transport (20 atoms, 8 bands, 585 irreducible k-points): 9 s on 4 vCPUs (AMD EPYC).", "Together these used 64 vCPU-minutes."]}}